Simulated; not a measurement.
{"title": "Co-reactant's ligand exchange, on α-cristobalite SiO₂(101) with 4.9 single silanols per nm²: first Ni(acac)₂ binds at O–H and loses acac as Hacac; and in this step H₂O replaces the grafted group's acac with OH, releasing Hacac, helped by one H₂O from the gas, which passes the proton on", "sort": "co-reactant's ligand exchange", "process": "Steps of this sort occur in a co-reactant's half-cycle of atomic layer deposition. These molecules and this surface are one of many combinations that were calculated for comparison, and need not be a working process.", "equation": "O–Ni(acac)* + H₂O + H₂O → O–Ni(OH)* + Hacac + H₂O", "notation": "A star marks what is bound to the surface. The atoms before a grafted atom count the surface's hydrogens that its ligands have taken, and it may be bonded to more. acac is acetylacetonato. Energies from the gas include the helping molecule's own adsorption.", "surface": "α-cristobalite SiO₂(101) with 4.9 single silanols per nm², carrying the product of O–H* + Ni(acac)₂ → O–Ni(acac)* + Hacac. Its Ni atom is bonded to one O and one OH of the face's own", "molecules": ["Ni(acac)₂, bis(acetylacetonato)nickel", "H₂O, water", "Hacac, acetylacetone (enol)"], "series": [{"series": "on α-cristobalite SiO₂(101) with 4.9 single silanols per nm²: first M(acac)₂ binds at O–H and loses acac as Hacac; and in this step H₂O replaces the grafted group's acac with OH, releasing Hacac, helped by one H₂O from the gas, which passes the proton on", "what_changes": "the central atom M", "here": "Ni"}, {"series": "on α-cristobalite SiO₂(101) with 4.9 single silanols per nm²: first NiL₂ binds at O–H and loses L as HL; and in this step H₂O replaces the grafted group's L with OH, releasing HL, helped by one H₂O from the gas, which passes the proton on", "what_changes": "the ligand L", "here": "acac"}, {"series": "on α-cristobalite SiO₂(101) with 4.9 single silanols per nm²: first Ni(acac)₂ binds at O–H and loses acac as Hacac; and in this step H₂O replaces the grafted group's acac with OH, releasing Hacac, with or without a helper, whose own adsorption counts in energies from the gas", "what_changes": "the helping molecule", "here": "one H₂O from the gas, which passes the proton on"}], "method": {"slab": "The slab was cut from the bulk crystal, with two sheets of tetrahedra. Its lowest layers are held at the bulk's places, and their cut bonds are capped with H. Its top was annealed with the learned potential PET-MAD-S 1.6, and r²SCAN+rVV10 then chose among several forms. The cell has r²SCAN+rVV10's own lattice constants. For this record DFT relaxed all but the 40 held atoms of the slab's 126 (NiSi₃₂C₅H₂₂O₆₆), in a periodic cell of 12.86 by 12.86 Å at 99° (1.63 nm²) that is 25 Å high.", "dft": "Plane-wave PAW DFT in our DFT code, with a cutoff of 540 eV (around which the plane waves fade out), the Γ point alone, Gaussian smearing of 0.01 eV and a dipole correction. Each gas is one molecule in a box, at the same cutoff. Structures were converged on r²SCAN+rVV10's own forces, to 0.03 eV/Å unless a doubt says otherwise, by our optimiser, in which a learned potential only chooses the next point. Each energy is then a single point with a search for lower electronic states, magnetic ones included. The values in HSE06-D3(BJ), rev-vdW-DF2, RPBE and ωB97M-V are such single points on r²SCAN+rVV10's structures, and not those methods' own minima or saddles. RPBE has no dispersion term, so can put a state that dispersion binds, as it does a large adsorbed molecule, far too high.", "search": "Paths were searched with the potential PET-MAD (PET-MAD-S 1.6, learned from r²SCAN without spin), with D3(BJ) added. From 2 choices of reacting atoms it relaxed 224 poses with the bonds half made, tried to climb from 38 of them to saddles, and drove the bonds from 20 other starts, and found 11 paths, repeats included. A second learned potential made 188 further searches for saddles and relaxed 200 poses of the adsorbed gas. The path that is given began as the second potential's proposal. 2 of the lowest paths were then tried in DFT. The record gives one that runs downhill from the gas if there is one, and otherwise the lowest, preferring those without side reactions. A lower path, or another reaction altogether, may exist. Any barrier between the gas and the path's start wasn't searched for in DFT.", "zero_point_terms": "They are harmonic, from the vibrations of 14 atoms at and around the reacting bonds, with all the others held. Each is for r²SCAN+rVV10's own states, and needn't suit a method whose value is between others. None is given for a value whose free molecule isn't wholly among those atoms."}, "known_errors": ["This sort of step missed our check against measurements. Against 4 measured apparent activation energies, of silanes with silica's OH and of water with Al–CH₃, with zero-point terms added, r²SCAN+rVV10 was off by 0.27 eV on average (31% of their mean size), and too low in 2. On the same structures the error was 0.26 eV (30%) in HSE06-D3(BJ), 0.28 eV (33%) in rev-vdW-DF2, 0.48 eV (56%) in RPBE. Of 5 differences over 0.3 eV between those cases, r²SCAN+rVV10 had the right sign in 3, and was off by 0.45 eV (55%) on average. One reference was measured in supercritical CO₂, and one is our slope through two measured rates. No barrier of a metal precursor, or on a nitride, was checked. As a rough test of energies, one molecule's ligand exchanges in r²SCAN+rVV10 released this share of a whole cycle's measured heat, which includes the film's condensation: 72% for Al₂O₃.", "In 97 random steps of this kind, searched with one potential, a second search with twice the tries found a path more than 0.1 eV lower, or one with no barrier, in 16, where barriers averaged 0.9 eV. Three slower ones hadn't ended, and neither search can find a mechanism that wasn't among its routes.", "On our structures, mostly of non-metals, VASP's single points repeated 133 of r²SCAN+rVV10's barriers to 0.008 eV on average (1% of their mean size), and 159 reaction energies to 0.012 eV (1%). A finer k-mesh moved such values by under 0.01 eV on average (under 1%), and by 0.17 eV at most.", "Energies are electronic ones, extrapolated to no smearing, with no zero-point, thermal or entropy terms and no spin–orbit coupling. They hold for this slab and coverage, and the slab's size wasn't varied for this case."], "reacting_bonds": {"site_and_mechanism": "at the grafted Ni, with H₂O passing the proton on", "bonds_to_form": ["H128–O130", "H131–O115", "Ni112–O127"], "bonds_to_break": ["O130–H131", "O127–H128"], "bonds_free_to_break_or_stay": ["Ni112–O115", "Ni112–O119"]}, "outcome": "No saddle was found. The path rose to a shallow minimum 0.51 eV above its start. So as far as it was followed, the step needs only the rise to the products apart. The rest of the way to the gas wasn't calculated.", "values": [{"quantity": "rise with no saddle", "definition": "The energy of the products apart less that of the adsorbed complex. r²SCAN+rVV10 found no saddle on the way. The other methods didn't test for one.", "eV": {"r²SCAN+rVV10": 2.92, "HSE06-D3(BJ)": 2.63, "rev-vdW-DF2": 2.25, "RPBE": 1.12, "ωB97M-V": 2.86}, "agreement": "The slab's 4 methods with dispersion span 0.67 eV, or 23% of r²SCAN+rVV10's value."}, {"quantity": "adsorption energy", "definition": "The energy of the adsorbed complex less that of the reactants apart. It's negative where the gas binds, before it reacts. Only places near the reacting sites were searched.", "eV": {"r²SCAN+rVV10": -1.73, "HSE06-D3(BJ)": -1.46, "rev-vdW-DF2": -1.35, "RPBE": -0.58, "ωB97M-V": -1.61}, "agreement": "The slab's 4 methods with dispersion agree on the sign, and span 0.38 eV, or 22% of r²SCAN+rVV10's value. RPBE, without dispersion, has the same sign as r²SCAN+rVV10.", "zero_point_term_to_add_eV": {"r²SCAN+rVV10": 0.23}}, {"quantity": "reaction energy", "definition": "The energy of the products apart less that of the reactants apart. It's negative where the step releases energy. The surface after was relaxed from this path's end, and may not be in its lowest form.", "eV": {"r²SCAN+rVV10": 1.19, "HSE06-D3(BJ)": 1.17, "rev-vdW-DF2": 0.9, "RPBE": 0.54, "ωB97M-V": 1.26}, "agreement": "The slab's 4 methods with dispersion agree on the sign, and span 0.36 eV, or 30% of r²SCAN+rVV10's value. RPBE, without dispersion, has the same sign as r²SCAN+rVV10."}, {"quantity": "reaction energy before anything leaves", "definition": "The energy of the path's end less that of the reactants apart.", "eV": {"r²SCAN+rVV10": -0.91, "HSE06-D3(BJ)": -0.68, "rev-vdW-DF2": -0.67, "RPBE": 0.3, "ωB97M-V": -0.69}, "agreement": "The slab's 4 methods with dispersion agree on the sign, and span 0.24 eV, or 26% of r²SCAN+rVV10's value. RPBE, without dispersion, has the opposite sign to r²SCAN+rVV10.", "zero_point_term_to_add_eV": {"r²SCAN+rVV10": 0.18}}, {"quantity": "desorption energy of what leaves", "definition": "The energy of the products apart less that of the path's end. It includes the surface's relaxation afterwards, and no barrier to it was searched for.", "eV": {"r²SCAN+rVV10": 2.1, "HSE06-D3(BJ)": 1.86, "rev-vdW-DF2": 1.56, "RPBE": 0.24, "ωB97M-V": 1.95}, "agreement": "The slab's 4 methods with dispersion agree on the sign, and span 0.54 eV, or 26% of r²SCAN+rVV10's value. RPBE, without dispersion, has the same sign as r²SCAN+rVV10."}], "notes": ["A separate search over sites and conformers found no product of this equation alone that lies more than 0.05 eV below this path's.", "HSE06-D3(BJ)'s values are less sure, since the program warned of the path's end and the adsorbed complex (dispersion reference change)."], "states": {"about": "All of these are r²SCAN+rVV10's, unless a key names another method. An atom's number is its place in the cell, and a bonded neighbour is any atom within about 1.3 times the sum of the covalent radii, which at a saddle can be a mere contact. Energies count from the surface before the step, with any arriving gas far away. Stiff vibrations are the harmonic ones above 1300 cm⁻¹, of the atoms around the reacting bonds alone. Atoms' moments are Hirshfeld's. A slab's gap and edges are those of the whole thin slab at its k-points, surface states and underside included, so they aren't the material's own. Where a molecule has no bound empty level, its LUMO is a state of its box. The dipole is the whole cell's, and is positive where its positive end is on top.", "in_order": [{"state": "the surface before the step", "is": "a minimum", "lengths_Å": {"Ni112–O115": 1.91, "Ni112–O119": 1.93}, "stiff_vibrations_per_cm": [1404, 1544, 3692], "bonded_neighbours_Å": {"Ni112": "O98 1.83, O115 1.91, O119 1.93, O104 2.09", "O115": "C114 1.27, Ni112 1.91", "O119": "C117 1.29, Ni112 1.93"}, "bader_charges_e": {"Ni112": 1.33, "O115": -1.21, "O119": -1.22}, "moments_muB": {"cell": 2.0, "Ni112": 1.7}, "gap_eV": {"r²SCAN+rVV10": 2.45, "HSE06-D3(BJ)": 4.42}, "band_edges_from_the_vacuum_eV": {"r²SCAN+rVV10": {"highest_filled": -5.74, "lowest_empty": -3.29}, "HSE06-D3(BJ)": {"highest_filled": -6.51, "lowest_empty": -2.09}}, "dipole_e_Å": 0.48}, {"state": "the first arriving gas", "is": "a molecule of H₂O", "lengths_Å": {"O127–H128": 0.96}, "stiff_vibrations_per_cm": [1642, 3811, 3913], "bonded_neighbours_Å": {"O127": "H128 0.96, H129 0.96", "H128": "O127 0.96"}, "bader_charges_e": {"O127": -1.13, "H128": 0.57}, "homo_lumo_gap_eV": {"r²SCAN+rVV10": 7.22, "HSE06-D3(BJ)": 7.97}}, {"state": "the second arriving gas", "is": "a molecule of H₂O", "lengths_Å": {"O130–H131": 0.96}, "stiff_vibrations_per_cm": [1642, 3811, 3913], "bonded_neighbours_Å": {"O130": "H131 0.96, H132 0.96", "H131": "O130 0.96"}, "bader_charges_e": {"O130": -1.13, "H131": 0.57}, "homo_lumo_gap_eV": {"r²SCAN+rVV10": 7.22, "HSE06-D3(BJ)": 7.97}}, {"state": "the adsorbed complex", "is": "a minimum off the path, the lowest that was found with the gas whole, which may lie at another site", "energy_eV": -1.73, "lengths_Å": {"H128–O130": 3.24, "O130–H131": 0.96, "O127–H128": 0.97, "O127–Ni112": 2.09, "O130–Ni112": 2.11}, "bonded_neighbours_Å": {"Ni112": "O115 1.97, O119 1.98, O98 2.02, O127 2.09, O130 2.11, O104 2.18", "O127": "H128 0.97, H129 0.97, Ni112 2.09", "H128": "O127 0.97", "O130": "H131 0.96, H132 0.98, Ni112 2.11", "H131": "O130 0.96"}, "bader_charges_e": {"Ni112": 1.38, "O127": -1.21, "H128": 0.61, "O130": -1.17, "H131": 0.59, "sum over the atoms from the gas": 0.09}, "moments_muB": {"cell": 2.0, "Ni112": 1.69}, "gap_eV": {"r²SCAN+rVV10": 3.12, "HSE06-D3(BJ)": 4.59}, "dipole_e_Å": 0.33, "other_bonds_since_the_reactants": "Ni112–O130 formed"}, {"state": "the path's start", "is": "a minimum", "energy_eV": -1.42, "lengths_Å": {"H128–O130": 1.65, "H131–O115": 1.75, "Ni112–O127": 2.13, "O130–H131": 0.98, "O127–H128": 1.0, "Ni112–O115": 1.98, "Ni112–O119": 1.97}}, {"state": "the path's end", "is": "a minimum", "energy_eV": -0.91, "lengths_Å": {"H128–O130": 1.03, "H131–O115": 1.08, "Ni112–O127": 1.98, "O130–H131": 1.38, "O127–H128": 1.5, "Ni112–O115": 2.1, "Ni112–O119": 2.02}, "bonded_neighbours_Å": {"Ni112": "O98 1.89, O127 1.98, O119 2.02, O104 2.09, O115 2.10", "O115": "H131 1.08, C114 1.32, Ni112 2.10", "O119": "C117 1.26, Ni112 2.02", "O127": "H129 0.96, Ni112 1.98", "H128": "O130 1.03", "O130": "H132 0.96, H128 1.03", "H131": "O115 1.08"}, "bader_charges_e": {"Ni112": 1.36, "O115": -1.23, "O119": -1.21, "O127": -1.23, "H128": 0.65, "O130": -1.21, "H131": 0.65}, "moments_muB": {"cell": 2.0, "Ni112": 1.7}, "gap_eV": {"r²SCAN+rVV10": 2.49, "HSE06-D3(BJ)": 4.15}, "dipole_e_Å": 0.71}, {"state": "the surface after the step", "is": "a minimum", "lengths_Å": {"Ni112–O127": 1.8}, "stiff_vibrations_per_cm": [3764, 3815], "bonded_neighbours_Å": {"Ni112": "O98 1.80, O127 1.80, O104 2.04", "O127": "H129 0.96, Ni112 1.80"}, "bader_charges_e": {"Ni112": 1.22, "O127": -1.17}, "moments_muB": {"cell": 2.0, "Ni112": 1.65, "O127": 0.14, "O98": 0.12}, "gap_eV": {"r²SCAN+rVV10": 2.4, "HSE06-D3(BJ)": 4.86}, "band_edges_from_the_vacuum_eV": {"r²SCAN+rVV10": {"highest_filled": -7.0, "lowest_empty": -4.6}, "HSE06-D3(BJ)": {"highest_filled": -8.34, "lowest_empty": -3.48}}, "dipole_e_Å": 0.17}, {"state": "the first leaving gas", "is": "a molecule of C₅H₈O₂", "lengths_Å": {"H131–O115": 1.03}, "stiff_vibrations_per_cm": [1336, 1554, 1634, 2609], "bonded_neighbours_Å": {"O115": "H131 1.03, C114 1.31", "O119": "C117 1.25", "H131": "O115 1.03"}, "bader_charges_e": {"O115": -1.2, "O119": -1.2, "H131": 0.64}, "homo_lumo_gap_eV": {"r²SCAN+rVV10": 4.08, "HSE06-D3(BJ)": 4.96}}, {"state": "the second leaving gas", "is": "a molecule of H₂O", "lengths_Å": {"H128–O130": 0.96}, "stiff_vibrations_per_cm": [1642, 3810, 3912], "bonded_neighbours_Å": {"H128": "O130 0.96", "O130": "H128 0.96, H132 0.96"}, "bader_charges_e": {"H128": 0.57, "O130": -1.13}, "homo_lumo_gap_eV": {"r²SCAN+rVV10": 7.22, "HSE06-D3(BJ)": 7.97}}]}, "structures": {"about": "Positions in Å of the reacting groups and the atoms that hold them, with the vacuum along +z. The slab is periodic in its plane, so two bonded atoms may be printed a cell apart. The minima and saddles are r²SCAN+rVV10's.", "the path's start": "O98 1.47 11.24 13.90; O104 4.78 11.44 14.13; Ni112 2.93 11.32 15.11; C113 5.51 11.58 18.47; C114 4.63 12.03 17.35; O115 3.89 11.12 16.83; C116 4.65 13.36 16.94; C117 3.79 13.93 15.98; C118 3.90 15.39 15.69; O119 2.90 13.28 15.33; H120 6.09 12.39 18.89; H121 4.90 11.13 19.25; H122 6.20 10.81 18.10; H123 5.34 14.02 17.43; H124 2.91 15.85 15.70; H125 4.56 15.90 16.38; H126 4.28 15.51 14.67; O127 2.85 9.19 15.13; H128 2.84 8.82 16.06; H129 2.02 9.00 14.69; O130 3.17 8.68 17.67; H131 3.59 9.57 17.60; H132 3.87 8.06 17.88", "the path's end": "O98 1.47 11.27 13.89; O104 4.79 11.31 14.04; Ni112 2.97 11.17 15.05; C113 6.31 11.48 17.74; C114 5.12 11.99 17.02; O115 4.17 11.11 16.77; C116 5.00 13.29 16.61; C117 3.93 13.84 15.86; C118 3.96 15.31 15.56; O119 2.97 13.17 15.38; H120 6.99 12.28 18.01; H121 6.01 10.94 18.64; H122 6.84 10.77 17.10; H123 5.81 13.96 16.88; H124 2.96 15.73 15.58; H125 4.63 15.85 16.22; H126 4.33 15.43 14.53; O127 2.98 9.19 15.15; H128 3.72 8.68 16.35; H129 2.12 8.86 14.89; O130 4.42 8.71 17.12; H131 4.41 10.09 17.03; H132 5.21 8.30 16.75"}, "run_times": ["search for the lowest product with the learned potential PET-MAD and D3(BJ), 2 runs (132 to 141 atoms): 502 to 1,050 s each on 16 vCPUs (AMD EPYC).", "first guesses at the step's saddles with the learned potential PET-MAD and D3(BJ), 2 runs (132 to 141 atoms): 516 to 883 s each on 16 vCPUs (AMD EPYC, Intel Xeon).", "relaxations with a learned potential, and not DFT, 3 runs (114 to 132 atoms): 19 to 63 s each on one shared H100.", "checks of the proposed structures with the learned potential PET-MAD and D3(BJ), 3 runs (132 to 141 atoms): 124 to 1,682 s each on 8 vCPUs (AMD EPYC, Intel Xeon).", "r²SCAN+rVV10 relaxation in our DFT code, with the learned potential PET-MAD choosing the steps, 22 runs (112 to 132 atoms): 32 to 1,021 s each on 16 vCPUs (AMD EPYC, Intel Xeon).", "r²SCAN+rVV10 single point in our DFT code, with a search for lower electronic states, 22 runs (112 to 132 atoms): 43 to 1,047 s each on 16 vCPUs (AMD EPYC, AMD EPYC 9755, Intel Xeon).", "r²SCAN+rVV10 relaxation of a molecule in our DFT code, with the learned potential PET-MAD choosing the steps (29 atoms): 91 s on 16 vCPUs (Intel Xeon).", "r²SCAN+rVV10 single point of a molecule in our DFT code, with a search for lower electronic states (29 atoms): 116 s on 16 vCPUs (AMD EPYC).", "search for the step's paths with the learned potential PET-MAD and D3(BJ) (132 atoms): 7,032 s on 16 vCPUs (AMD EPYC).", "searches for saddles and their ends with a learned potential, and not DFT, 3 runs (132 atoms): 19 to 283 s each on one shared H100.", "turning groups about their bonds, with no energies: 2 s on 4 vCPUs (AMD EPYC).", "r²SCAN+rVV10 relaxation of a molecule in our DFT code, with the learned potential PET-MAD choosing the steps, 4 runs (3 to 15 atoms): 10 to 31 s each on 8 vCPUs (AMD EPYC).", "r²SCAN+rVV10 single point of a molecule in our DFT code, with a search for lower electronic states, 4 runs (3 to 15 atoms): 15 to 74 s each on 8 vCPUs (AMD EPYC, AMD EPYC 9755, Intel Xeon).", "r²SCAN+rVV10 search for saddles and their ends in our DFT code, with the learned potential PET-MAD choosing the steps (132 atoms): 1,862 s on 16 vCPUs (AMD EPYC).", "rev-vdW-DF2 single point of a molecule in our DFT code, with a search for lower electronic states, 3 runs (3 to 15 atoms): 11 to 37 s each on 8 vCPUs (AMD EPYC, AMD EPYC 9755).", "RPBE single point of a molecule in our DFT code, with a search for lower electronic states, 3 runs (3 to 15 atoms): 6 to 24 s each on 8 vCPUs (AMD EPYC, AMD EPYC 9755).", "HSE06-D3(BJ) single point of a molecule in our DFT code, with a search for lower electronic states, 3 runs (3 to 15 atoms): 11 to 59 s each on 8 vCPUs (AMD EPYC, AMD EPYC 9755).", "ωB97M-V single point of a molecule in our DFT code, with a search for lower electronic states, 3 runs (3 to 15 atoms): 34 to 172 s each on 8 vCPUs (AMD EPYC, AMD EPYC 9755).", "rev-vdW-DF2 single point in our DFT code, with a search for lower electronic states (126 atoms): 135 s on 16 vCPUs (Intel Xeon).", "RPBE single point in our DFT code, with a search for lower electronic states (126 atoms): 90 s on 16 vCPUs (AMD EPYC 9755).", "HSE06-D3(BJ) single point in our DFT code, with a search for lower electronic states (126 atoms): 27 s on one H100.", "ωB97M-V single point in our DFT code, with a search for lower electronic states (126 atoms): 57 s on one H100.", "rev-vdW-DF2 single points on 3 structures in our DFT code, with a search for lower electronic states (132 atoms): 181 s on 16 vCPUs (AMD EPYC).", "RPBE single points on 3 structures in our DFT code, with a search for lower electronic states (132 atoms): 206 s on 16 vCPUs (AMD EPYC 9755).", "HSE06-D3(BJ) single points on 3 structures in our DFT code, with a search for lower electronic states (132 atoms): 62 s on one H100.", "ωB97M-V single points on 3 structures in our DFT code, with a search for lower electronic states (132 atoms): 3,398 s on 16 vCPUs (AMD EPYC).", "r²SCAN+rVV10 force constants by finite differences in our DFT code, 4 runs (114 to 132 atoms): 745 to 1,451 s each on 16 vCPUs (AMD EPYC, Intel Xeon).", "r²SCAN+rVV10 force constants by finite differences in our DFT code, 3 runs (3 to 15 atoms): 35 to 200 s each on 8 vCPUs (AMD EPYC, AMD EPYC 9755)."]}